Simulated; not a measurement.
{"formula": "Rb3Y3HfSe8", "space_group": "R-3m", "property": "effective masses", "method": {"name": "r²SCAN+rVV10 without spin–orbit coupling or phonons, as the bare bands' conductivity masses, averaged over each edge's carriers at 300 K", "program": "The DFT code and BoltzTraP2 26.3.1", "known_error": "In our tests against HSE06 with spin–orbit coupling, r²SCAN's mean masses were 8% off for the electrons of 12 semiconductors and 13% off for the holes of nine, which were mostly too light."}, "notes": ["A carrier's mass is the harmonic mean over directions.", "The distance to the next band is the least at one k-point, among the states within 0.1 eV of the edge.", "Spin–orbit coupling splits a degenerate valence top, and can make the holes' density-of-states mass lighter.", "The remaining notes are on the crystal's structure and ground state.", "The gap in r²SCAN+rVV10 is typically 20 to 30% too narrow, by our tests.", "With spin–orbit coupling a gap in r²SCAN+rVV10 is usually too narrow, so it needn't be nearer the real one than the gap without."], "values": {"electron_mass_mₑ": 0.63, "electron_masses_by_direction_mₑ": {"in the ab plane": 0.49, "along c": 1.5}, "electron_density_of_states_mass_mₑ": 0.65, "effective_density_of_conduction_states_at_300_K_per_cm3": 1.3e+19, "conduction_bottom_at": "Γ", "distance_to_the_next_conduction_band_eV": 0.21, "hole_mass_mₑ": 0.72, "hole_masses_by_direction_mₑ": {"in the ab plane": 0.49, "along c": 8.4}, "hole_density_of_states_mass_mₑ": 1.7, "effective_density_of_valence_states_at_300_K_per_cm3": 5.5e+19, "valence_top_at": "Γ", "distance_to_the_next_valence_band_eV": 0.0}, "structure": {"cell": {"a": 8.183, "c": 24.142}, "sites": [["Rb", "9d", 0.5, 0, 0.5], ["Y", "9e", 0.5, 0, 0], ["Hf", "3a", 0, 0, 0], ["Se", "6c", 0, 0, 0.2675], ["Se", "18h", 0.1581, 0.8419, 0.0633]], "relaxed_in": "r²SCAN+rVV10", "starting_structure": "a calculated one from the Alexandria database"}, "ground_state": {"method": "r²SCAN+rVV10", "program": "dft", "energy_above_hull_meV_per_atom": 7, "magnetic_order": "none"}, "notes_on_the_results": {"notes": ["Two bands meet at the valence top, to within 5 meV."]}, "run_times": {"this_property": ["r²SCAN+rVV10 single point with band energies, 6 runs (15 atoms, 25 k-points): from 6 s (bands at 19 k-points) to 49 s (bands at 320 k-points) on 16 vCPUs (Intel Xeon), summing to 2.9 min.", "BoltzTraP2, band interpolation and Boltzmann transport (15 atoms, 6 bands, 328 irreducible k-points): 8 s on 4 vCPUs (Intel Xeon).", "Together these used 46 vCPU-minutes."]}}